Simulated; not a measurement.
{"fragment": "SiH3N(CH3)2", "formula": "SiC2H9N", "covered_by": "CH3O*, 12 in the cell, or 7.9 a nm²", "face": "TaSi₂(10-12)", "about": "Part of a network of reactions for the thermal atomic layer deposition of TaSi2 on itself. The slab was cut from the crystal at rev-vdW-DF2's lattice (a = 4.800, c = 6.586 Å), and is 7.6 Å thick, with its lowest 52% of atoms held and Si outermost. In rev-vdW-DF2 it had the lowest surface energy of 24 endings of 6 low-index faces that aren't polar, each in its smallest cell, at chemical potentials midway between those of the film's equilibria with its two neighbouring solids. In rev-vdW-DF2's tests of this slab with Cl, CO and an adatom, a finer k-mesh than the energies' moved an energy of adsorption by up to 0.009 eV (0.6%), a wider cell (where the site was the same) by 0.01 eV (0.7%), and more held layers by 0.06 eV (3.8%), where the percentages are of those energies' mean size.", "method": "Plane-wave PAW DFT in our DFT code. rev-vdW-DF2 made the structures and vibrations, from starts that learned potentials proposed, and r²SCAN+rVV10, optB88-vdW and RPBE are single points on those structures. optB88-vdW is close kin to rev-vdW-DF2, so their agreement shows little. RPBE has no dispersion, so it binds large fragments too weakly, to the slab and to each other. A star marks what is adsorbed. Energies are electronic, with no zero-point energy unless they say so. PET-MAD ran with D3 dispersion. The slab is Ta27Si60, with its lowest 45 atoms held, in a cell of 1.53 nm² by 27.5 Å, with a dipole correction. Its k-mesh is 2×2 shifted for structures and 3×3 shifted for energies, which are extrapolated from a Gaussian smearing of 0.2 eV. Each energy had a search for lower electronic states. rev-vdW-DF2's also tested for a magnet, and the other methods have spin only where it found one. In a bond or a structure the slab's atoms are marked (s) and the layer's (l), and z is from the slab's highest atom under the layer alone. Atoms count as bonded within 1.22 times the sum of their covalent radii plus 0.1 Å, and hollows of different stacking aren't told apart. Wavenumbers are with the slab held still, so by the reduced mass the stretch of a bond to one of its atoms is too low, by up to about half where that atom is much the lighter. The layer is held still too, so the stretch of a heavy atom's bond to one of its light atoms can be several times too low. The layer's copies are spectators, and whatever the equation names is added to them. Every structure has that same count, which stay whole on the slab but are arranged anew, and its energy is taken against the layer alone, as its own search arranged it, which needn't be the lowest way. What is added can squeeze the spectators into the rest of a small cell, which can cost more than on a wide face at this coverage. Only a metal atom that is added, bare or in a complex, may bond to spectators, and not if one of its ligands is their like. Any other bond to one counts as another species, and so as another step. Whether such a layer would form, or last at a process's temperature, isn't tested here.", "the_layer_alone_in_rev-vdW-DF2": {"copies_by_their_bonds": {"O to 1 Si and 1 Ta": 7, "O to 1 Si": 5}, "it_rebuilds_the_face": "It moves atoms of the slab by up to about 1.5 Å."}, "known_errors": ["Against 9 binding energies of H, O and small molecules on Ru, Rh and Ir, derived from measurements, the mean absolute error was 0.33 eV (29% of the mean size) in rev-vdW-DF2, 0.49 (43%) in r²SCAN+rVV10, 0.33 (29%) in optB88-vdW and 0.29 (25%) in RPBE. In rev-vdW-DF2, all of them were too strong. RPBE's error is mostly that of NH₃ and two alkanes, which it binds too weakly or not at all. In rev-vdW-DF2, 7 differences between them of over 0.2 eV (0.61 on average) were 25% off, and 100% had the right sign. So rev-vdW-DF2 missed our pass mark (0.2 eV and 25%, with differences under 50% off and 85% right in sign). Trends between faces are barely tested. No measured case had a halogen, a precursor or a large ligand, or was on Mo or a compound.", "That check is of clean faces. Among spectators only two values were checked, water's binding among O on Ru and CO's barrier to burning among O on Rh (with 0.44 of a layer, against the measured 0.5), and the mean absolute error was 0.18 eV (20% of the mean size) in rev-vdW-DF2, 0.33 (37%) in r²SCAN+rVV10, 0.18 (21%) in optB88-vdW and 0.27 (30%) in RPBE. These are too few for a pass.", "A lower arrangement may exist. A fragment that is no step's reactant has seldom had such a start.", "Of 161 random states and tops on covered faces, a search twice as long from another seed found one lower by over 0.1 eV for 29 (18%), by 1.12 eV at most, and only a higher one for 25. It found one for 1 of the 2 that had none.", "In 14 random cases with no spin in the narrower cells, VASP's r²SCAN+rVV10 gave the saddles' heights over their two ends within 0.008 eV of this program's on average (1.0% of their mean size), and 0.04 eV at worst."], "search": "The learned potential PET-MAD relaxed 112 starts, and then 64 changes to the lowest. The starts brought the free molecule down onto the layer or into a hole in it, or took its poses from the clean face, so a lower form may lie behind a barrier. Some were set aside, as it broke up (21 starts); one of the slab's atoms left its site (9 starts); a spectator broke up (2 starts); it bonded to a spectator (2 starts); a spectator rose out of contact with the slab (1 start). Another learned potential relaxed the lowest again. DFT relaxed 5 of the proposed structures.", "reaction": "SiH3N(CH3)2(g) → SiH3N(CH3)2*", "its_energy_eV": {"covered": {"rev-vdW-DF2": -0.34, "r²SCAN+rVV10": -0.35, "optB88-vdW": -0.48, "RPBE": 0.17, "range": "0.65 eV, 194% of their mean size (0.14 eV without RPBE)", "signs": "differ, but only by RPBE's"}, "clean": {"rev-vdW-DF2": -1.66, "r²SCAN+rVV10": -1.82, "optB88-vdW": -1.48, "RPBE": -0.51}}, "rise_from_the_clean_face_eV": {"rev-vdW-DF2": 1.31, "r²SCAN+rVV10": 1.48, "optB88-vdW": 0.99, "RPBE": 0.68, "range": "0.80 eV, 72% of their mean size (0.49 eV without RPBE)", "signs": "agree"}, "in_rev-vdW-DF2": {"bonded": "it lies clear of the slab", "bonded_on_the_clean_face": "N to 1 Si; Si to 1 Si and 2 Ta; H to 1 Ta (×2)", "bonds_to_the_slab_Å": "none, and the nearest contact is 4.81 Å", "own_bonds_Å": {"C1–N5": 1.46, "N5–C6": 1.46, "N5–Si10": 1.74, "Si10–H11": 1.5, "Si10–H12": 1.49, "Si10–H13": 1.49}, "bader_charge_e": 0.01, "bader_charges_e": {"C1": 0.35, "N5": -1.43, "C6": 0.35, "Si10": 2.76}, "work_function_eV": {"the_layer_alone": 3.11, "with_it": 3.04}, "wavenumbers_cm-1": "29 34 40 57 72 89 155 177 239 263 269 361 654 673 699 891 938 943 982 1054 1086 1131 1165 1263 1397 1422 1425 1435 1453 1471 2087 2163 2176 2855 2860 2908 2929 2997 2998", "to_the_nearest_spectators_Å": ["H4–H(l) 2.25", "H2–H(l) 2.56", "H12–H(l) 2.75"], "structure_Å": "C1 0.00 0.00 4.95; H2 -0.04 -1.07 4.71; H3 -0.15 0.11 6.05; H4 -0.85 0.50 4.45; N5 1.26 0.57 4.50; C6 1.33 2.01 4.72; H7 0.51 2.52 4.19; H8 1.24 2.29 5.80; H9 2.28 2.41 4.35; Si10 2.69 -0.40 4.61; H11 3.15 -0.67 6.02; H12 2.41 -1.70 3.95; H13 3.79 0.34 3.92; H(l) -2.18 0.47 2.64; H(l) -0.55 -1.27 2.21; H(l) 2.49 -4.06 2.54"}, "notes": ["SiH3N(CH3)2* is bound differently on the clean face (N to 1 Si; Si to 1 Si and 2 Ta; H to 1 Ta (×2)), so the two faces' values are of unlike states."], "doubts": ["Some of these results are doubtful; see the notes after them."], "notes_on_the_results": {"doubts": ["SiH3N(CH3)2*, with the layer, moves an atom of the slab by about 1.32 Å, so it doesn't simply lie on the face as that was cut.", "In rev-vdW-DF2 2 of 5 starts of SiH3N(CH3)2* didn't stay as they were. The lowest of those became SiH2N(CH3)2* + H*, 0.39 eV above the given state, which may be short-lived.", "On PET-MAD 25 of 112 starts of SiH3N(CH3)2* broke up, so it may split where it reaches the slab, as most of those starts put it in a ready hole in the layer. Its state is only the lowest that stayed whole.", "In rev-vdW-DF2 1 of 3 starts of SiH3N(CH3)2* on the clean face didn't stay as they were. The lowest of those became SiH2N(CH3)2* + H*, 0.13 eV above the given state, which may be short-lived."]}, "run_times": ["a search for a fragment's layers with the learned potential PET-MAD (197 atoms): 11,168 s on 16 vCPUs (AMD EPYC).", "anneals by molecular dynamics, and relaxations with a learned potential, and not DFT (147 atoms): 72 s on one shared H100.", "relaxations with a learned potential, and not DFT, 2 runs (147 to 160 atoms): 2 to 4 s each on one shared H100.", "rev-vdW-DF2 relaxation of a slab in our DFT code, 10 runs (147 to 160 atoms): 290 to 2,137 s each on 16 vCPUs (AMD EPYC, Intel Xeon).", "rev-vdW-DF2 single point on a slab in our DFT code, with a search for lower electronic states, 7 runs (147 to 160 atoms): 39 to 1,380 s each on 16 vCPUs (AMD EPYC, Intel Xeon).", "a search for a fragment's poses with the learned potential PET-MAD (100 atoms): 940 s on 16 vCPUs (AMD EPYC).", "a search for a fragment's poses among spectators with the learned potential PET-MAD (160 atoms): 4,009 s on 16 vCPUs (Intel Xeon).", "r²SCAN+rVV10 single point on a slab in our DFT code, with a search for lower electronic states, 4 runs (147 to 160 atoms): 220 to 851 s each on 16 vCPUs (AMD EPYC, Intel Xeon).", "optB88-vdW single point on a slab in our DFT code, with a search for lower electronic states, 4 runs (147 to 160 atoms): 89 to 159 s each on 16 vCPUs (AMD EPYC, Intel Xeon).", "RPBE single point on a slab in our DFT code, with a search for lower electronic states, 4 runs (147 to 160 atoms): 68 to 251 s each on 16 vCPUs (AMD EPYC, Intel Xeon).", "rev-vdW-DF2 force constants of an adsorbate by finite differences in our DFT code, 3 runs (160 atoms): 1,121 to 3,363 s each on 16 vCPUs (Intel Xeon).", "rev-vdW-DF2 relaxation with a molecule's height held in our DFT code, with the learned potential PET-MAD choosing the steps (160 atoms): 450 s on 16 vCPUs (AMD EPYC)."]}